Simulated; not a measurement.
{"formula": "SrGa4S7", "space_group": "Pmn2_1", "property": "effective masses", "method": {"name": "r²SCAN without spin–orbit coupling or phonons, as the bare bands' conductivity masses, averaged over each edge's carriers at 300 K", "program": "The DFT code and BoltzTraP2 26.3.1", "known_error": "In our tests against HSE06 with spin–orbit coupling, r²SCAN's mean masses were 8% off for the electrons of 12 semiconductors and 13% off for the holes of nine, which were mostly too light."}, "notes": ["A carrier's mass is the harmonic mean over directions.", "The distance to the next band is the least at one k-point, among the states within 0.1 eV of the edge.", "Coordinates of k are in the reciprocal axes of the conventional cell.", "The remaining notes are on the crystal's structure and ground state.", "The gap in r²SCAN is typically 20 to 30% too narrow, by our tests."], "values": {"electron_mass_mₑ": 0.56, "electron_masses_by_direction_mₑ": {"along a": 0.24, "along c": 1.1, "along b": 3.1}, "electron_density_of_states_mass_mₑ": 0.89, "effective_density_of_conduction_states_at_300_K_per_cm3": 2.1e+19, "conduction_bottom_at": "Γ", "distance_to_the_next_conduction_band_eV": 0.12, "hole_mass_mₑ": 2.3, "hole_masses_by_direction_mₑ": {"along b": 1.4, "along c": 2.0, "along a": 9.5}, "hole_density_of_states_mass_mₑ": 3.8, "effective_density_of_valence_states_at_300_K_per_cm3": 1.8e+20, "valence_top_at": "near k = (0.33, 0, 0)", "distance_to_the_next_valence_band_eV": 0.0}, "structure": {"cell": {"a": 14.914, "b": 6.259, "c": 5.973}, "sites": [["Sr", "2a", 0, 0.1143, 0], ["Ga", "4b", 0.1202, 0.6623, 0.3184], ["Ga", "4b", 0.2485, 0.179, 0.3318], ["S", "2a", 0, 0.8493, 0.4411], ["S", "4b", 0.1141, 0.3153, 0.4182], ["S", "4b", 0.1168, 0.7036, 0.9401], ["S", "4b", 0.2484, 0.1774, 0.941]], "relaxed_in": "r²SCAN", "starting_structure": "a calculated one from the Alexandria database"}, "ground_state": {"method": "r²SCAN", "program": "dft", "energy_above_hull_meV_per_atom": 37, "magnetic_order": "none"}, "run_times": {"this_property": ["r²SCAN single point with band energies, 6 runs (24 atoms, 18 k-points): from 11 s (bands at 27 k-points) to 1.7 min (bands at 320 k-points) on 16 vCPUs (AMD EPYC), summing to 6.2 min.", "r²SCAN single point with band energies (24 atoms, 18 k-points, bands at 1 k-point): 20 s on 4 vCPUs (AMD EPYC).", "BoltzTraP2, band interpolation and Boltzmann transport (24 atoms, 10 bands, 642 irreducible k-points): 11 s on 4 vCPUs (AMD EPYC).", "Together these used 1.7 vCPU-hours."]}}